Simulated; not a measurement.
{"formula": "V2NiPt6", "space_group": "Fmmm", "property": "magnetocrystalline anisotropy and orbital moments", "method": {"name": "r²SCAN with spin–orbit coupling, in the projected form, by second variation, summed by tetrahedra", "program": "dft", "known_error": "On 20 ferromagnetic metals in our tests, given their measured structures and orders, it had the measured easy direction for 16 and the anisotropy constant within a factor of two for 10, but another order can reverse its sign. r²SCAN has no unique form for spins that can tilt. On 60 random magnets with small cells, in the DFT code but with smearing, older PAW data and coarser k-meshes, the spin–orbit part in its multicollinear form, which we trust less, differed from the projected form's by a median of 21%, and had the other sign for 6. In the projected form, second variation came within 10% of self-consistent runs for 56 of the 58 of those that had both."}, "notes": ["The anisotropy field is 2K/M, the magnetic hardness is √(K/μ₀M²), and the bound on the energy product is for a coercivity as large as that field.", "With so heavy an element, second variation can be a third off a self-consistent result.", "The anisotropy is for 0 K, and includes the dipolar energy. We haven't tested the orbital moments against measurements.", "An element's sites are numbered as they come in the structure.", "The remaining notes are on the crystal's structure and ground state.", "r²SCAN can give a metal moments that are too large, or that the real one lacks, and can choose the wrong order."], "structure": {"cell": {"a": 3.861, "b": 11.489, "c": 11.605}, "sites": [["V", "8i", 0, 0, 0.3383], ["Ni", "4a", 0, 0, 0], ["Pt", "8h", 0, 0.3416, 0], ["Pt", "16m", 0, 0.1543, 0.1674]], "relaxed_in": "r²SCAN", "starting_structure": "a calculated one from the Alexandria database"}, "values": {"anisotropy_constant_MJ_per_m3": 3.51, "anisotropy_energy_meV_per_magnetic_atom": 1.4, "easy_axis": "c", "hard_axis": "a", "direction_is_clear_of_the_k_point_error": true, "anisotropy_field_T": 32, "magnetic_hardness_parameter": 7.72, "bound_on_the_energy_product_kJ_per_m3": 15, "spin_magnetisation_T": 0.27, "orbital_moments_μB": {"spins along c": {"V": 0.082, "Ni": -0.007, "Pt2": -0.013}, "spins along b": {"V": 0.058, "Ni": -0.011, "Pt2": -0.007}}}, "ground_state": {"method": "r²SCAN", "program": "dft", "energy_above_hull_meV_per_atom": 5, "magnetic_order": "ferromagnetic"}, "notes_on_the_results": {"notes": ["Spin–orbit coupling is added to the collinear state by second variation. In r²SCAN the spin moments within atomic spheres are V 1.11, Ni 0.44, Pt2 0.04 μB. The magnetic atoms are taken to be those of V.", "The easiest direction is c. Spins along b cost 1.41 meV per magnetic atom more, and along a, the hardest, 1.91. The barrier between the first two is K = 3.51 MJ/m³, to within about 0.19 from the k-points and how they are summed.", "In meV per magnetic atom, the energy along b less that along c is made of +1.24 from spin–orbit coupling in second variation with smearing, +0.16 from removing the smearing and +0.01 from the dipolar fields between the atoms (without a sample's shape). Half the change in each element's spin–orbit energy is V −0.07, Ni +0.01, Pt +1.24. That splits what two elements cause together equally between them, and would add up to the first part if second order were exact.", "Orbital moments are means over a site's atoms, projected on orthogonalised (Löwdin) atomic orbitals, in second variation, and positive where parallel to the atom's spin.", "The dipolar part is summed over the spin density of the run without spin–orbit coupling. It leaves out each atom's field on itself, taking an atom to be all the points that lie nearest to it.", "In its projected form, r²SCAN sees the spin density only along the direction that is being tested, so a tilt of the spins away from that direction has no exchange field.", "The finest k-mesh has 10,125 points. The directions' energies are summed on it by tetrahedra, which have no smearing but converge more slowly with the k-mesh. The density, the spin and orbital moments and the elements' shares have a Gaussian smearing of 0.1 eV. The PAW data and the cutoff, of 627 eV, are the defaults of the DFT code."]}, "run_times": {"this_property": ["r²SCAN single point (9 atoms, 375 k-points, spin-polarised): 78 s on 4 vCPUs (Intel Xeon).", "NumPy and SciPy, dipolar sum over the spin density: 9 s on 4 vCPUs (Intel Xeon).", "r²SCAN single point with force-theorem magnetic anisotropy, continued from the converged state, 2 runs (9 atoms, 375 k-points, spin-polarised): 14 min (3,000-point k-mesh for the non-self-consistent bands) and 33 min (10,125-point k-mesh for the non-self-consistent bands) on 4 vCPUs (Intel Xeon).", "Together these used 3.2 vCPU-hours."]}}